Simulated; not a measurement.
{"formula": "KNaS", "space_group": "Pnma", "property": "point defect", "of": {"defect": "interstitial K"}, "method": {"name": "r²SCAN supercell at one k-point, searched from several starting structures in PBEsol, corrected for its size, and set against HSE06's band edges", "program": "VASP 6.6.1, with our DFT code for the band edges and the permittivity, and pydefect 0.10.1 for the correction"}, "notes": ["Charges from +1 to −1 were calculated, in a supercell of 48 atoms whose images lie 11.4 Å apart. There, at one mean-value k-point, away from Γ, VASP relaxed ten defect structures with PBEsol, and then, with r²SCAN, the best at each charge that the defect held. A relaxation stops, often at its first step in the second functional, once it is predicted to gain under 4 meV more in the first or 8 meV in the second, and that gain is counted. One that runs out of steps may have up to 50 meV left. The size correction (after Kumagai and Oba) uses a static permittivity of 7.4 to 8.1 by axis.", "Aligned by the mean electrostatic potential, HSE06's valence-band top lies 0.43 eV below r²SCAN's, and its conduction-band bottom 0.04 eV below r²SCAN's, whose gap is 3.23 eV with the supercell's settings. Unless it is said below, a deep level stays put while those edges move, so its depth changes by that edge's shift.", "Only its likeliest places were calculated, so a lower one may have been missed. Only the nearest neighbours are listed, so longer bonds may be left out. HSE06 often makes so wide a gap too narrow, by a few tenths of an eV or, in the widest, by over 2 eV, so levels may lie further from one edge or both than is given, and one just inside the true gap may be missed. The edges' error also passes into the formation energies of charged states, and of those with a shallow or localised carrier.", "The remaining notes are on the crystal's structure and ground state.", "The gap in r²SCAN is typically 20 to 30% too narrow, by our tests."], "structure": {"cell": {"a": 7.783, "b": 4.632, "c": 8.297}, "sites": [["K", "4c", 0.0121, 0.25, 0.1845], ["Na", "4c", 0.146, 0.25, 0.5757], ["S", "4c", 0.282, 0.25, 0.8953]], "relaxed_in": "r²SCAN", "starting_structure": "a calculated one from the Materials Project"}, "values": {"host_band_gap_eV": 3.62, "stable_charges": [1, 0], "transition_levels": [{"charges": "+1/0", "above_valence_band_eV": 3.54, "below_conduction_band_eV": 0.07, "kind": "shallow donor"}], "formation_energy_with_fermi_level_at_valence_band_top_eV": {"+1": -0.94, "0": 2.6}, "formation_energy_with_fermi_level_in_mid_gap_eV": 0.87, "growth_for_these_energies": {"favours_the_defect": "most", "chemical_potentials_from_elements_at_0_K_eV": {"K": 0.0}, "in_equilibrium_with": ["elemental K"]}, "opposite_growth": {"chemical_potentials_from_elements_at_0_K_eV": {"K": -1.73}, "in_equilibrium_with": ["solid Na₂S from the Materials Project", "solid K₂S₂ from the Materials Project"], "adds_to_formation_energy_eV": 1.73}}, "ground_state": {"method": "r²SCAN", "program": "our DFT code", "energy_above_hull_meV_per_atom": 0, "magnetic_order": "none"}, "notes_on_the_results": {"notes": ["The level (+1/0) is shallow: no deeper state of its electron was found by a search that began in PBEsol, and a hydrogen-like model with a calculated band mass of 0.32 free-electron masses binds it by roughly 0.073 eV.", "At a charge of +1, it has 4 S at 2.98 to 3.10 Å, 6 K at 3.47 to 3.55 Å and 1 Na at 3.49 Å, and one Na atom has moved 3.4 Å away from it.", "At a charge of +1, three of the structures began with this K exchanged with a nearby Na. Low-lying results were relaxed at neighbouring charges too. The promising ones were relaxed with r²SCAN too, and were to count only where they lay over 0.05 eV below the best other structure. In VASP's runs with r²SCAN, those led to a lower structure than the rest of the search did, by 0.19 eV at +1. At +1 this K has taken the place of one Na, and lies 0.20 Å from that site. So the defect is there really K on Na's site, with an interstitial Na 3.49 Å away. At +1 that Na has 1 Na at 2.53 Å, 4 S at 2.74 to 2.95 Å and 3 K at 2.75 to 2.90 Å. No barrier between the forms was calculated, so a higher one may persist, with other levels. With a shallow or a trapped carrier, the defect keeps the form that it has at the charge which binds that carrier. The distortions that might trap a carrier at +1 were sought only on the K and the atoms nearest it, which needn't include the displaced Na. Once this K has the site of one Na, and that atom lies about 3.6 Å away or more, the two are taken as separate defects, and aren't counted here. Those may together cost less.", "With the Fermi level less than 0.94 eV above the valence-band top its energy is below zero, so it would form until it had pushed the Fermi level back."], "on_the_method": {"known_error": "This sort of defect wasn't checked systematically, but donors' levels deeper than 0.1 eV were 0.4 eV from measured ones on average, and anion vacancies' 0.6 eV; formation energies were 0.5 eV off for Schottky and Frenkel pairs, nearly all in halides, and a like calculation of neutral oxygen vacancies was 0.8 eV off."}}, "run_times": {"this_property": ["Our DFT code, r²SCAN single point (12 atoms, 45 k-points): 6 s on 4 vCPUs (Intel Xeon Platinum 8488C).", "Our DFT code, HSE06 single point (12 atoms, 16 k-points): 25 s on 16 vCPUs (Intel Xeon).", "Our DFT code, r²SCAN single point with band energies (12 atoms, 72 k-points, bands at 4 k-points): 12 s on 4 vCPUs (Intel Xeon).", "Our DFT code, r²SCAN DFPT Γ-point phonons, permittivity and Born charges with their ground state (12 atoms, 45 k-points, further k-points of its own for the field's response): 42 s on 4 vCPUs (AMD EPYC 9R45).", "pydefect, finite-size charge corrections, 10 runs: 2 to 3 s each on 4 vCPUs, summing to 23 s.", "Its runs, timed or not, include those on the perfect crystal, and any on an element, but not those behind its hull of competing phases."]}}